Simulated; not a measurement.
{"formula": "RbLiBr2", "space_group": "Cmcm", "property": "lattice thermal conductivity", "of": {"temperature_K": 300}, "method": {"name": "the phonons' Boltzmann equation by relaxation times, with three-phonon and isotope scattering, and wave-like tunnelling between branches, on forces from r²SCAN+rVV10", "program": "The DFT code and phono3py 4.13, with our own scripts for the force constants", "known_error": "In our tests near 300 K, some in PBEsol, crystals that were too anharmonic for this method or had imaginary modes came out at 0.3 to 4 times the measured value."}, "notes": ["An element's sites are numbered in the order in which the structure lists them.", "The remaining notes are on the crystal's structure and ground state.", "The gap of a halide in r²SCAN+rVV10 is typically 25 to 35% too narrow, by our tests."], "caution": "Some of these results are doubtful; see the notes after them.", "structure": {"cell": {"a": 4.334, "b": 15.041, "c": 7.524}, "sites": [["Rb", "4c", 0, 0.3733, 0.25], ["Li", "4c", 0, 0.1083, 0.25], ["Br", "4a", 0, 0, 0], ["Br", "4c", 0, 0.6962, 0.25]], "relaxed_in": "r²SCAN+rVV10", "starting_structure": "a measured one from the Crystallography Open Database"}, "values": {"conductivity_W_per_m_K": null}, "ground_state": {"method": "r²SCAN+rVV10", "program": "dft", "energy_above_hull_meV_per_atom": 1, "magnetic_order": "none"}, "notes_on_the_results": {"notes": ["The conductivity isn't settled, since the fitted force constants give imaginary phonons, among them one of 8i cm⁻¹ at Γ, moving the atoms mostly along c, with 72% of its kinetic energy on Br (52% on Br2 and 21% on Br1) and 27% on Rb, which may be the fit's error or a real instability.", "With the imaginary modes simply left out, phono3py gives 0.60 W/(m K) at 300 K, as a mean over directions, with principal values from 0.44 to 0.80. That is by relaxation times and tunnelling, and without four-phonon scattering. It may be far off, and counts as no value. In our test in DFT, five real crystals with modes of up to 110i cm⁻¹ came out at 0.3 to 1.9 times their measured conductivities.", "Its harmonic spectrum, by frozen waves, leaves it unsettled whether any mode is imaginary. The lowest came out at 7i cm⁻¹ at Γ."]}, "run_times": {"this_property": ["Drawing of randomly displaced supercells: 1 s on 4 vCPUs (Intel Xeon).", "r²SCAN+rVV10 single point, 70 runs: from 9 s (24 atoms, 2×2×2 k-mesh) to 18 s (40 atoms, 3 k-points) on 4 vCPUs (AMD EPYC), summing to 16 min.", "r²SCAN+rVV10 single point, 74 runs: from 4 s (40 atoms, 4 k-points) to 11 s (40 atoms, 2×2×2 k-mesh) on 16 vCPUs, summing to 9.1 min.", "r²SCAN DFPT permittivity and Born charges with their ground state (8 atoms, 48 k-points, further k-points of its own for the field's response): 10 s on 16 vCPUs (AMD EPYC).", "phono3py, harmonic phonons, after a fit of force constants to given forces (8 atoms, 1,350 q-points): 14 s on 16 vCPUs (AMD EPYC).", "phono3py, phonon Boltzmann transport by relaxation times with three-phonon scattering, after a fit of force constants to given forces (8 atoms, 1,350 q-points): 1.8 min on 16 vCPUs (AMD EPYC).", "Together these used 4.1 vCPU-hours."]}}